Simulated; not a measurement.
{"formula": "Cr4N", "space_group": "I4_1md", "property": "electric field gradients and quadrupole couplings", "method": {"name": "r²SCAN", "program": "dft", "known_error": "In our tests on 74 crystals, none a known magnet or with a U, 83 quadrupole couplings lay typically 10% from the measured ones, but small ones can be far off, and in four salts with nearly degenerate d orbitals Fe's Mössbauer splittings were mostly 1.6 to 3 times too large."}, "notes": ["The gradients are for atoms at rest. Vzz is the tensor's principal value of largest size. A coupling is the size of eQVzz/h, for the isotope's tabulated quadrupole moment Q (Stone, IAEA, INDC(NDS)-0833, 2021). A site's number counts its element's sites in the structure's order.", "The gradients are those of the magnetic state, whose order, uneven filling of the orbitals or slight distortion can give a site a gradient or an asymmetry that the structure's symmetry forbids. Where it makes a site's atoms differ, the largest is given. An NQR line leaves out the hyperfine field of that order, which would split it.", "The remaining notes are on the crystal's structure and ground state.", "r²SCAN can give a metal moments that are too large, or that the real one lacks, and can choose the wrong order.", "r²SCAN's large moments on Cr made several metals' volumes over 5% too large in our tests.", "r²SCAN puts the magnetic metals Cr, Fe and Co too low in energy beside many of their compounds, so this crystal's energy above the hull may be too high."], "caution": "Some of these results are doubtful; see the notes after them.", "values": {"sites": {"Cr1": {"Vzz_1e21_V_per_m2": -5.29, "asymmetry": 0.24, "isotope": "53Cr", "quadrupole_coupling_size_MHz": 19.2, "highest_NQR_line_MHz": 9.69}, "Cr2": {"Vzz_1e21_V_per_m2": -3.04, "asymmetry": 0.24, "isotope": "53Cr", "quadrupole_coupling_size_MHz": 11.0, "highest_NQR_line_MHz": 5.56}, "N": {"Vzz_1e21_V_per_m2": -1.12, "asymmetry": 0.16, "Vzz_axis": "at right angles to c (towards a neighbouring Cr)", "isotope": "14N", "quadrupole_coupling_size_MHz": 0.551, "highest_NQR_line_MHz": 0.436}}}, "structure": {"cell": {"a": 6.504, "c": 5.725}, "sites": [["Cr", "8b", 0, 0.2047, 0], ["Cr", "8b", 0, 0.2219, 0.5002], ["N", "4a", 0, 0, 0.7519]], "relaxed_in": "r²SCAN", "starting_structure": "a calculated one from the Alexandria database"}, "ground_state": {"method": "r²SCAN", "program": "dft", "energy_above_hull_meV_per_atom": 171, "magnetic_order": "antiferromagnetic"}, "notes_on_the_results": {"notes": ["By Löwdin's projections, N's p orbital along the axis of Vzz holds 1.44 electrons, and the two across it 1.43 each on average. These counts move charge from anions to cations, so they compare only between sites with like neighbours, and to about 0.03 electron. In our tests an imbalance of under 0.2 electron followed the gradient poorly.", "At Cr1 and Cr2, a coarser mesh of k-points may change the gradient by up to a quarter, or by 0.04 × 10²¹ V/m² where it is small.", "The remaining notes are on the crystal's structure and ground state.", "The crystal's relaxation began in space group Fdd2 with 10 atoms in the primitive cell, and ended within 0.03 Å of the higher symmetry of space group I4_1md."]}, "run_times": {"this_property": ["r²SCAN single point with electric field gradients, 2 runs (10 atoms, spin-polarised): 96 s (1,536 k-points) and 3.5 min (15×15×15 k-mesh) on 16 vCPUs (AMD EPYC).", "r²SCAN single point (10 atoms, 9×9×9 k-mesh, spin-polarised): 70 s on 16 vCPUs (AMD EPYC).", "Together these used 1.7 vCPU-hours."]}}